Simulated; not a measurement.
{"formula": "CoIr6Zn", "space_group": "C2/m", "property": "Mössbauer parameters", "of": {"nucleus": "193Ir"}, "method": {"name": "r²SCAN", "program": "dft", "known_error": "These runs use the DFT code's usual PAW data, as the ground state did."}, "notes": ["The hyperfine field rests on the calculated magnetic order, leaves out its orbital and dipolar parts, which can be as large, and isn't given as a value. It has hardly been tested at this nucleus, and may be several times off.", "Spin–orbit coupling is left out, which can move the gradients at and beside Ir. In our tests it moved some heavy elements' by next to nothing, and Bi's in Bi₂Se₃ by over half.", "The gradients are those of the magnetic state, whose order, uneven filling of the orbitals or slight distortion can give a site a gradient or an asymmetry that the structure's symmetry forbids.", "The line was fitted to shifts from −2.26 to +0.26 mm/s, so one outside that range may be further off.", "The remaining notes are on the crystal's structure and ground state.", "r²SCAN puts the magnetic metals Cr, Fe and Co too low in energy beside many of their compounds, so one that has been made can seem unstable, most of all where that element is among its competing phases.", "r²SCAN can give a metal moments that are too large, or that the real one lacks, and can choose the wrong order."], "caution": "The crystal's structure or ground state is in some doubt; see the notes after the results.", "values": {"sites": {"Ir1": {"isomer_shift_mm_per_s": 0.04, "quadrupole_splitting_mm_per_s": 1.09, "Vzz_1e21_V_per_m2": 7.06, "asymmetry": 0.17, "Vzz_axis": "at 46° to its shortest bond (to Ir)", "contact_hyperfine_field_T": null}, "Ir2": {"isomer_shift_mm_per_s": 0.27, "quadrupole_splitting_mm_per_s": 0.73, "Vzz_1e21_V_per_m2": 4.72, "asymmetry": 0.16, "Vzz_axis": "at 37° to its shortest bond (to Ir)", "contact_hyperfine_field_T": null}, "Ir3": {"isomer_shift_mm_per_s": 0.17, "quadrupole_splitting_mm_per_s": -1.29, "Vzz_1e21_V_per_m2": -8.33, "asymmetry": 0.08, "Vzz_axis": "at 46° to its shortest bond (to Ir)", "contact_hyperfine_field_T": null}}, "mean_isomer_shift_mm_per_s": 0.16}, "structure": {"cell": {"a": 8.469, "b": 3.81, "c": 7.644, "beta": 116.86}, "sites": [["Co", "2a", 0, 0, 0], ["Ir", "4i", 0.2484, 0, 0.373], ["Ir", "4i", 0.2517, 0, 0.8771], ["Ir", "4i", 0.4996, 0, 0.7551], ["Zn", "2c", 0, 0, 0.5]], "relaxed_in": "r²SCAN", "starting_structure": "a calculated one from the Alexandria database"}, "ground_state": {"method": "r²SCAN", "program": "dft", "energy_above_hull_meV_per_atom": 21, "magnetic_order": "antiferromagnetic", "kind_of_order_is_decided_in_this_method": false}, "notes_on_the_results": {"notes": ["The parameters are for atoms at rest. Velocities are for the γ ray of 73 keV. The splitting has the sign of eQVzz, for the ground level's tabulated quadrupole moment Q of +751 mb (Stone, IAEA, INDC(NDS)-0833, 2021). A site's number counts its element's sites in the structure's order.", "At Ir1 the calculation gives a contact hyperfine field of size 7.8 T.", "At Ir2 the calculation gives a contact hyperfine field of size 18.7 T.", "At Ir3 the calculation gives a contact hyperfine field of size 28.7 T.", "By Löwdin's projections in the DFT code, Ir1's d orbitals hold 8.02 electrons, and dxy + dx²−y² − (dxz + dyz)/2 − dz² is −0.06, with z along the axis of Vzz; Ir2's d orbitals hold 7.96 electrons, and dxy + dx²−y² − (dxz + dyz)/2 − dz² is −0.03, with z along the axis of Vzz; Ir3's d orbitals hold 7.94 electrons, and dxy + dx²−y² − (dxz + dyz)/2 − dz² is +0.07, with z along the axis of Vzz. These counts move charge from anions to cations, so they compare only between sites with like neighbours, and to about 0.03 electron. A positive imbalance makes Vzz more positive, but uneven p orbitals, which aren't counted, often outweigh it.", "The isomer shift is against Ir metal, from the density at the nucleus by a straight line that is fitted to the measured shifts of 7 sites. So few sites make the known error itself unsure, and five of them are complex ions, which we calculated in salts of our own choice.", "The remaining notes are on the crystal's structure and ground state.", "The magnetic order is undecided, since the lowest states are too close to rank with confidence."]}, "run_times": {"this_property": ["r²SCAN single point with electric field gradients (16 atoms, 960 k-points, spin-polarised): 5.4 min on 16 vCPUs (Intel Xeon).", "r²SCAN single point with electric field gradients on a coarser k-mesh as a check (16 atoms, 432 k-points, spin-polarised): 1.7 min on 16 vCPUs (Intel Xeon).", "r²SCAN single point (16 atoms, 480 k-points, spin-polarised): 77 s on 16 vCPUs (AMD EPYC).", "Together these used 2.2 vCPU-hours."]}}